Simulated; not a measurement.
{"formula": "BiF3", "space_group": "Pnma", "property": "effective masses", "method": {"name": "r²SCAN without spin–orbit coupling or phonons, as the bare bands' conductivity masses, averaged over each edge's carriers at 300 K", "program": "The DFT code and BoltzTraP2 26.3.1"}, "notes": ["A carrier's mass is the harmonic mean over directions.", "The distance to the next band is the least at one k-point, among the states within 0.1 eV of the edge.", "Spin–orbit coupling on its heavy atoms can change the masses markedly.", "Coordinates of k are in the reciprocal axes of the conventional cell.", "The remaining notes are on the crystal's structure and ground state.", "A crystal with this formula and space group has been made, but this one began from another, predicted structure, and needn't have the same arrangement of atoms.", "Without spin–orbit coupling, the gap in r²SCAN of a compound of Pb, Bi or Po can be far wider than the real one, as it is in PbTe and Bi₂Te₃.", "With spin–orbit coupling a gap in r²SCAN is usually too narrow, so it needn't be nearer the real one than the gap without."], "caution": "Some of these results are doubtful; see the notes after them.", "values": {"electron_mass_mₑ": 3.0, "electron_masses_by_direction_mₑ": {"along c": 2.0, "along a": 3.1, "along b": 5.5}, "electron_density_of_states_mass_mₑ": 12, "effective_density_of_conduction_states_at_300_K_per_cm3": 1.1e+21, "conduction_bottom_at": "near k = (0.28, 0, 0.35)", "distance_to_the_next_conduction_band_eV": 0.0, "hole_mass_mₑ": 4.0, "hole_masses_by_direction_mₑ": {"along a": 3.5, "along c": 3.7, "along b": 5.4}, "hole_density_of_states_mass_mₑ": 9.2, "effective_density_of_valence_states_at_300_K_per_cm3": 7e+20, "valence_top_at": "near k = (0.07, 0.25, 0)", "distance_to_the_next_valence_band_eV": 0.0}, "structure": {"cell": {"a": 6.552, "b": 7.051, "c": 4.814}, "sites": [["Bi", "4c", 0.1369, 0.25, 0.0356], ["F", "4c", 0.4634, 0.25, 0.8759], ["F", "8d", 0.164, 0.5594, 0.8593]], "relaxed_in": "r²SCAN", "starting_structure": "a guess, made by putting other elements into a known structure and scaling its cell"}, "ground_state": {"method": "r²SCAN", "program": "dft", "energy_above_hull_meV_per_atom": 0, "magnetic_order": "none"}, "notes_on_the_results": {"notes": ["HSE06 puts the valence top near k = (0.16, 0, 0), so the holes' masses may differ from these.", "The remaining notes are on the crystal's structure and ground state.", "The crystal's relaxation began in space group Pna2_1 with 16 atoms in the primitive cell, and ended within 0.03 Å of the higher symmetry of space group Pnma."], "on_the_method": {"known_error": "We have no test on bands as narrow as its electrons' and holes', whose masses depend strongly on the functional, and whose real carriers often hop as small polarons."}}, "run_times": {"this_property": ["r²SCAN single point with band energies, 2 runs (16 atoms, 48 k-points): 10 s (bands at 2 k-points) and 16 s (bands at 54 k-points) on 4 vCPUs (AMD EPYC).", "r²SCAN single point with band energies, 5 runs (16 atoms, 48 k-points): from 9 s (bands at 144 k-points) to 19 s (bands at 320 k-points) on 16 vCPUs (AMD EPYC), summing to 66 s.", "BoltzTraP2, band interpolation and Boltzmann transport (16 atoms, 8 bands, 690 irreducible k-points): 35 s on 4 vCPUs (AMD EPYC).", "Together these used 22 vCPU-minutes."]}}